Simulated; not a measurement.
{"formula": "NbFe2Pt8", "space_group": "C2/m", "property": "magnetic ground state among collinear orders", "method": {"name": "r²SCAN", "program": "dft", "known_error": "On metals of V to Ni other than oxides and halides in our tests, it told rightly whether a magnet has a net moment or is an antiferromagnet in 82 of 96, made strong magnets' net moments 14% too large on average, and gave moments to 13 of 22 that have no magnetic order. Its competing phases and elements may have used any of our builds. Put on one zero, their energies agreed within 0.13 meV per atom in nine of ten, but about one magnetic run in fifty ended in another state."}, "notes": ["The moments are spins alone, and a site's is that within a sphere whose radius is about 0.4 of its atom's shortest bond.", "A label such as Pt1 counts that element's sites, in the structure's order.", "The values with spin–orbit coupling rest on a further run, with no atom moved and the spins started along c. All the others leave it out.", "Moments that are too large can reverse the polarisation's sign, as they do in iron.", "r²SCAN puts the magnetic metals Cr, Fe and Co too low in energy beside many of their compounds, so one that has been made can seem unstable, most of all where that element is among its competing phases.", "In our tests r²SCAN made most magnetic metals' net moments too large, a few by over half. A weak moment can be several times too large, and even a large one may not be real."], "caution": "Some of these results are doubtful; see the notes after them.", "values": {"magnetic_order": "ferromagnetic", "kind_of_order_is_decided_in_this_method": true, "net_moment_μB_per_formula_unit": 8.1, "magnetisation_T": 0.57, "site_moments_μB": {"Nb": -0.09, "Fe": 3.45, "Pt1": 0.28, "Pt2": 0.21, "Pt3": 0.18, "Pt4": 0.12}, "spin_polarisation_at_fermi_level_percent": -2, "with_spin_orbit": {"sizes_of_spin_moments_μB": {"Fe": 3.43, "Pt": {"from": 0.11, "to": 0.27}}, "net_spin_moment_μB_per_formula_unit": 8.02}, "without_it_on_the_same_k_points": {"sizes_of_spin_moments_μB": {"Fe": 3.45, "Pt": {"from": 0.12, "to": 0.28}}, "net_spin_moment_μB_per_formula_unit": 8.11}, "list_of_orders": [{"order": "parallel spins", "energy_meV_per_magnetic_atom": 0}, {"order": "spins opposed in none of the Fe–Fe pairs at 2.96 Å, none at 4.71 Å, half at 5.92 Å and none at 6.27 Å", "energy_meV_per_magnetic_atom": 17.5}, {"order": "spins opposed in none of the Fe–Fe pairs at 2.96 Å, all at 4.71 Å, none at 5.92 Å and all at 6.27 Å", "energy_meV_per_magnetic_atom": 26}, {"order": "spins opposed in none of the Fe–Fe pairs at 2.96 Å, none at 4.71 Å, all at 5.92 Å and none at 6.27 Å", "energy_meV_per_magnetic_atom": 34}, {"order": "spins opposed in all of the Fe–Fe pairs at 2.96 Å, none at 4.71 Å, none at 5.92 Å and all at 6.27 Å", "energy_meV_per_magnetic_atom": 40}]}, "structure": {"cell": {"a": 14.041, "b": 3.94, "c": 6.269, "beta": 107.43}, "sites": [["Nb", "2a", 0, 0, 0], ["Fe", "4i", 0.2792, 0, 0.3551], ["Pt", "4i", 0.104, 0, 0.4532], ["Pt", "4i", 0.1819, 0, 0.9182], ["Pt", "4i", 0.36, 0, 0.8111], ["Pt", "4i", 0.4561, 0, 0.2736]], "relaxed_in": "r²SCAN", "starting_structure": "a calculated one from the Alexandria database"}, "ground_state": {"method": "r²SCAN", "program": "dft", "energy_above_hull_meV_per_atom": 37}, "notes_on_the_results": {"notes": ["By their coarse meshes of k-points, the list's energies can be several meV off.", "The polarisation is averaged over about 0.1 eV, and is negative since it favours the minority spin.", "This is the lowest state found from 14 collinear starts. The list's distances and energies, per Fe, are from rougher runs with fewer k-points, on the structure relaxed from parallel spins. With the two compared states relaxed and with the full k-points, the best other state of short period (spins opposed in none of the pairs at 2.96 Å, all at 4.71 Å, none at 5.92 Å and all at 6.27 Å) lies 25 meV per Fe higher. An order that turns over less often, as with two layers up and two down, or unevenly, as with one spin in four, lies closer to parallel spins, at +16.1 meV per Fe with the full k-points, but isn't counted as the best other state. The list leaves out further states, from +65 up."]}}